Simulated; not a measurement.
{"formula": "Fe3F8·2H2O", "space_group": "P-1", "property": "band gap", "method": {"name": "HSE06, without phonons or spin–orbit coupling", "program": "dft", "known_error": "In our tests on 44 magnetic insulators of 3d metals, HSE06 missed the measured gap, mostly an edge of absorption, by 0.7 eV on average, and was usually too wide."}, "notes": ["The least direct gap is taken within one spin.", "Coordinates of k are in the reciprocal axes of the conventional cell.", "The remaining notes are on the crystal's structure and ground state.", "The crystal's structure is within 0.1 Å of space group C2/m.", "r²SCAN+U can choose the wrong magnetic order, or give one to a crystal that really has none.", "With a U, an order of the d orbitals can distort a crystal far more than it really does."], "caution": "The crystal's structure or ground state is in some doubt; see the notes after the results.", "structure": {"cell": {"a": 5.297, "b": 5.3, "c": 7.389, "alpha": 71.39, "beta": 71.06, "gamma": 89.12}, "sites": [["Fe", "1a", 0, 0, 0], ["Fe", "1e", 0.5, 0.5, 0], ["Fe", "1f", 0.5, 0, 0.5], ["O", "2i", 0.2507, 0.7531, 0.4428], ["H", "2i", 0.1084, 0.8192, 0.3895], ["H", "2i", 0.3149, 0.6068, 0.3929], ["F", "2i", 0.1636, 0.0643, 0.7126], ["F", "2i", 0.1728, 0.6738, 0.0612], ["F", "2i", 0.3035, 0.1938, 0.0023], ["F", "2i", 0.4347, 0.3437, 0.2873]], "relaxed_in": "r²SCAN+U (U = 2.5 eV on Fe)", "starting_structure": "a measured one from the Crystallography Open Database"}, "values": {"band_gap_eV": 1.32, "gap_type": "between opposite spins", "valence_top_at": "zone-boundary point k = (0.5, −0.5, 0)", "conduction_bottom_at": "zone-boundary point k = (0, 0.5, 0.5)", "least_direct_gap_eV": 1.34, "least_direct_gap_at": "zone-boundary point k = (0, 0.5, 0)", "sizes_of_the_largest_moments_within_atomic_spheres_μB": {"Fe": 4.12, "F": 0.11}}, "ground_state": {"method": "r²SCAN+U", "program": "dft", "energy_above_hull_meV_per_atom": 0, "band_gap_eV": 0.75, "magnetic_order": "ferrimagnetic", "kind_of_order_is_decided_in_this_method": false}, "notes_on_the_results": {"notes": ["The valence top is in the minority spin, and the conduction bottom in the other.", "The remaining notes are on the crystal's structure and ground state.", "The crystal's relaxation began in space group C2/m with 17 atoms in the primitive cell, and didn't keep that symmetry.", "The magnetic order is undecided, since the lowest states are too close to rank with confidence."]}, "run_times": {"this_property": ["HSE06 single point with band energies (17 atoms, 48 k-points, bands at 5 k-points, spin-polarised): 59 s on 16 vCPUs (AMD EPYC)."]}}